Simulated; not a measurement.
{"formula": "Pd2Cu2Au", "space_group": "C2/m", "property": "plasma frequency and Fermi velocity", "method": {"name": "r²SCAN", "program": "The DFT code and BoltzTraP2 26.3.1", "known_error": "In our tests on 28 metals, its plasma frequencies missed the measured ones by 13% in the median and were mostly too high, most of all in the magnets Fe and FeSn, at 1.7 and 2.6 times the measured."}, "notes": ["BoltzTraP2 interpolated the bands from 2120 irreducible k-points. The sums over the Fermi surface are at 300 K, without spin–orbit coupling. The plasma frequency is Drude's, unscreened. All electrons are taken to have one mean free path λ, which isn't calculated. Correlations that make electrons heavier are left out."], "values": {"plasma_frequency_eV": 5.36, "rms_fermi_velocity_1e5_m_per_s": 7.17, "resistivity_times_mean_free_path_1e-16_ohm_m2": 13.2, "lowest_plasma_frequency_eV": 5.07, "highest_plasma_frequency_eV": 5.82, "resistivity_times_mean_free_path_along_best_axis_1e-16_ohm_m2": 12.0, "resistivity_times_mean_free_path_along_worst_axis_1e-16_ohm_m2": 14.3}, "structure": {"cell": {"a": 8.318, "b": 3.917, "c": 5.819, "beta": 131.7}, "sites": [["Pd", "4i", 0.2025, 0, 0.6169], ["Cu", "4i", 0.4071, 0, 0.2122], ["Au", "2a", 0, 0, 0]], "relaxed_in": "r²SCAN", "starting_structure": "a calculated one from the Alexandria database"}, "ground_state": {"method": "r²SCAN", "program": "dft", "energy_above_hull_meV_per_atom": 26, "magnetic_order": "none"}, "notes_on_the_results": {"notes": ["The plasma frequency is 5.82 eV normal to the ab plane, 5.17 along a and 5.07 along b, with a root mean square of 5.36. On their own k-mesh, these sums have 0.30 states per eV and atom at the Fermi level.", "The resistivity times λ is 12.0 × 10⁻¹⁶ Ω m² at 9° from the normal to the ab plane, 13.6 along b and 14.3 at 9° from a, with a harmonic mean of 13.2."]}, "run_times": {"this_property": ["r²SCAN single point with band energies, 3 runs (5 atoms, 640 k-points): from 23 s (bands at 320 k-points) to 28 s (bands at 296 k-points) on 4 vCPUs (AMD EPYC), summing to 76 s.", "r²SCAN single point with band energies, 3 runs (5 atoms, 640 k-points): from 9 s (bands at 814 k-points) to 13 s (bands at 1,060 k-points) on 16 vCPUs (AMD EPYC), summing to 33 s.", "BoltzTraP2, band interpolation and Boltzmann transport, 3 runs (5 atoms, 4 bands): from 15 s (814 irreducible k-points) to 29 s (2,120 irreducible k-points) on 4 vCPUs (AMD EPYC), summing to 60 s.", "Together these used 18 vCPU-minutes."]}}